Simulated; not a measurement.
{"formula": "Cs3AsS4", "space_group": "Pnma", "property": "point defect", "of": {"defect": "As vacancy"}, "method": {"name": "r²SCAN+rVV10 supercell at one k-point, searched from several starting structures in PBEsol, corrected for its size, and set against HSE06's band edges", "program": "VASP 6.6.1, with our DFT code for the band edges and the permittivity, and pydefect 0.10.1 for the correction"}, "notes": ["Charges from +3 to −5 were calculated, in a supercell of 64 atoms whose images lie 13.7 Å apart. There, at one mean-value k-point, away from Γ, VASP relaxed 62 defect structures with PBEsol, and then, with r²SCAN+rVV10, the best at each charge that the defect held. A relaxation stops, often at its first step in the second functional, once it is predicted to gain under 4 meV more in the first or 8 meV in the second, and that gain is counted. One that runs out of steps may have up to 50 meV left. The size correction (after Kumagai and Oba) uses a static permittivity of 6.5 to 8.5 by axis.", "The remaining notes are on the crystal's structure and ground state.", "The gap in r²SCAN+rVV10 is typically 20 to 30% too narrow, by our tests."], "caution": "Some of these results are doubtful; see the notes after them.", "values": {"host_band_gap_eV": 3.47, "stable_charges": [2, 1, -1, -3], "transition_levels": [{"charges": "+2/+1", "above_valence_band_eV": 0.12, "below_conduction_band_eV": 3.36}, {"charges": "+1/-1", "above_valence_band_eV": 2.37, "below_conduction_band_eV": 1.1}, {"charges": "-1/-3", "above_valence_band_eV": 3.35, "below_conduction_band_eV": 0.13}], "formation_energy_with_fermi_level_at_valence_band_top_eV": {"+3": -1.0, "+2": -1.2, "+1": -1.09, "0": 1.48, "-1": 3.65, "-2": 7.34, "-3": 10.34, "-4": 14.1, "-5": 17.94}, "formation_energy_with_fermi_level_in_mid_gap_eV": 0.65, "growth_for_these_energies": {"favours_the_defect": "most", "chemical_potentials_from_elements_at_0_K_eV": {"As": -1.47}, "in_equilibrium_with": ["solid Cs₂S₃ from the Materials Project", "solid Cs₂S₂ (structure by analogy)"]}, "opposite_growth": {"chemical_potentials_from_elements_at_0_K_eV": {"As": 0.0}, "in_equilibrium_with": ["elemental As"], "adds_to_formation_energy_eV": 1.47}, "unpaired_electrons": {"+2": 1, "+1": 0, "-1": 0, "-3": 0}, "capture_of_a_carrier": {"charge_before": -1, "captures": "hole", "zero_phonon_line_eV": 2.18, "relaxation_energy_eV": 0.6, "mean_phonon_energy_meV": null, "huang_rhys_factor": null, "classical_barrier_to_nonradiative_capture_eV": null, "emission_peak_if_radiative_eV": 1.58, "emission_width_at_300_K_eV": 0.43}}, "structure": {"cell": {"a": 9.691, "b": 11.579, "c": 9.68}, "sites": [["Cs", "4c", 0.1577, 0.25, 0.0938], ["Cs", "8d", 0.0373, 0.5391, 0.2956], ["As", "4c", 0.2255, 0.25, 0.522], ["S", "4c", 0.018, 0.25, 0.4343], ["S", "4c", 0.2129, 0.25, 0.746], ["S", "8d", 0.1682, 0.5948, 0.9551]], "relaxed_in": "r²SCAN+rVV10", "starting_structure": "a calculated one from the Alexandria database"}, "ground_state": {"method": "r²SCAN+rVV10", "program": "our DFT code", "energy_above_hull_meV_per_atom": 0, "magnetic_order": "none"}, "notes_on_the_results": {"notes": ["Aligned by the mean electrostatic potential, HSE06's valence-band top lies 0.44 eV below r²SCAN+rVV10's, and its conduction-band bottom 0.33 eV above r²SCAN+rVV10's, whose gap is 2.70 eV with the supercell's settings. Unless it is said below, a deep level stays put while those edges move, so its depth changes by that edge's shift.", "The level (+1/−1) takes more than one electron at once (negative U), and there the charge 0 lies 0.20 eV higher. The level (−1/−3) takes more than one electron at once (negative U), and there the charge −2 lies 0.34 eV higher.", "At a charge of −3, one Cs atom nearby moves 1.4 Å towards the site, and then has 5 S at 3.27 to 3.72 Å and 1 Cs at 3.86 Å, and 6 atoms have between them formed 3 S–S bonds of 2.10 to 2.15 Å. At a charge of −1, one S atom nearby moves 2.5 Å, into the empty site, and then has 2 S at 2.09 Å, and 5 atoms have between them formed 3 S–S bonds of 2.09 to 2.13 Å. At a charge of +1, one S atom nearby moves 1.9 Å, into the empty site, and then has 2 S at 2.04 to 2.08 Å, while one other S atom moves 1.6 Å towards the site, and 4 atoms have between them formed 3 S–S bonds of 2.04 to 2.08 Å. At a charge of +2, with one unpaired electron and 95% of the atoms' spin on four S, one S atom nearby moves 2.4 Å, into the empty site, and then has 2 S at 1.94 to 2.19 Å, while one other S atom moves 1.6 Å towards the site, and 4 atoms have between them formed 3 S–S bonds of 1.94 to 2.19 Å.", "At a charge of +3 it or the atoms near it can rearrange, but the best such structure that was found misses being stable by 0.20 eV where it comes nearest: one S atom nearby moves 3.5 Å, into the empty site, and then has 2 S at 2.09 Å, while 2 other S atoms move 2.3 to 2.7 Å, and 5 atoms have between them formed 4 S–S bonds of 2.04 to 2.11 Å.", "At a charge of −1 the defect can capture a hole from the valence-band top, which frees 2.18 eV. The atoms then rearrange, by 26.1 amu^½ Å in mass-weighted distance, and give 0.60 eV to phonons, so the emission peaks at 1.58 eV. Of that relaxation, 0.18 eV is the correction for the cell's size, mostly for the ions' polarisation beyond it. The motion and its forces are only those within the cell. An atom moves by 1.5 Å or more, so that distance is too long if a like site lies nearer. By the forces that set off that motion, the phonons' mean energy is 22 meV, and so the Huang–Rhys factor is 28. That makes the band 0.27 eV wide at half its height in the cold, and 0.43 eV at 300 K. The two states' parabolas cross 1.0 eV up, which is the classical barrier to capture without light. Any error in HSE06's gap passes into these energies. This capture is at the level (0/−1), 2.18 eV above the valence-band top and 1.30 eV below the conduction-band bottom. That isn't among the levels above, since the state at a charge of 0 misses being stable by 0.20 eV where it comes nearest. In that state, with one unpaired electron and 80% of the atoms' spin on two S, one S atom nearby moves 1.9 Å, and then has 1 S at 2.04 Å, while 2 other S atoms move 1.1 Å, and 4 atoms have between them formed 2 S–S bonds of 2.05 Å. One pair of parabolas doesn't describe so long a move, so the phonons' energy, the Huang–Rhys factor and the barrier can't be trusted. The hole is taken from its band's edge, though by this method it first traps itself in this crystal, by 0.51 eV, which would lower the zero-phonon line by as much. In our tests in GaN, this method's emission peaks were 0.15 to 0.9 eV too low.", "At a charge of −3 or above, the vacancy's holes can bond the anions around it in many ways. So further starting structures brought those anions together, or moved one towards the empty site. The most promising new structures, if any, were also relaxed in r²SCAN+rVV10, and count where it finds them clearly lower. A still lower one isn't ruled out. That near the valence-band top, and at so high a charge, (+2/+1) may not lie in the gap at all, given the error of the correction for the cell's size. That near the conduction-band bottom, and at so high a charge, (−1/−3) may not lie in the gap at all, given the error of the correction for the cell's size.", "With the Fermi level less than 1.09 eV above the valence-band top, or less than 0.02 eV below the conduction-band bottom, its energy is below zero, so it would form until it had pushed the Fermi level back.", "At a charge of −4 and −5, where it isn't stable, the last carriers may be the band's own, which only so small a cell holds near the defect. The size correction reaches 4.5 eV, so the energy at a charge of +3, −3, −4 and −5 is less sure. The level (+2/+1) lies inside r²SCAN's own valence band, and would leave the gap if it moved with that edge to HSE06's. The level (−1/−3) lies inside r²SCAN's own conduction band, and would leave the gap if it moved with that edge to HSE06's. By this method, the last hole at a charge of +2 is bound hardly more deeply, if at all, than one that traps itself in the perfect crystal, which gains 0.51 eV with its self-interaction avoided. So it may belong or pass to the host, and that charge may not be stable. By this method, the last electron at a charge of −3 is bound hardly more deeply, if at all, than one that traps itself in the perfect crystal, which gains 0.60 eV with its self-interaction avoided. So it may belong or pass to the host, and that charge may not be stable. Only the nearest neighbours are listed, so longer bonds may be left out. HSE06 often makes so wide a gap too narrow, by a few tenths of an eV or, in the widest, by over 2 eV, so levels may lie further from one edge or both than is given, and one just inside the true gap may be missed. The edges' error also passes into the formation energies of charged states, and of those with a shallow or localised carrier."], "on_the_method": {"known_error": "This sort of defect wasn't checked systematically, but donors' levels deeper than 0.1 eV were 0.4 eV from measured ones on average, and anion vacancies' 0.6 eV; formation energies were 0.5 eV off for Schottky and Frenkel pairs, nearly all in halides, and a like calculation of neutral oxygen vacancies was 0.8 eV off."}}, "run_times": {"this_property": ["Our DFT code, r²SCAN single point (32 atoms, 8 k-points): 21 s on 4 vCPUs (Intel Xeon).", "Our DFT code, r²SCAN single point (32 atoms, 36 k-points): 8 s on 16 vCPUs (AMD EPYC).", "Our DFT code, r²SCAN single point with band energies, 3 runs (32 atoms): from 9 s (3×3×3 k-mesh, bands at 4 k-points) to 41 s (8 k-points, bands at 46 k-points) on 16 vCPUs, summing to 64 s.", "Our DFT code, HSE06 single point (32 atoms, 4 k-points): 92 s on 32 vCPUs (Intel Xeon).", "Our DFT code, r²SCAN DFPT Γ-point phonons, permittivity and Born charges with their ground state (32 atoms, 3×3×3 k-mesh, further k-points of its own for the field's response): 3.9 min on 16 vCPUs (Intel Xeon).", "pydefect, finite-size charge corrections, 71 runs: 1 to 4 s each on 4 vCPUs, summing to 2.5 min.", "Its runs, timed or not, include those on the perfect crystal, and any on an element, but not those behind its hull of competing phases."]}}